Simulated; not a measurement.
{"material": "amorphous SiO₂/largely crystalline HfO₂ with an oxide layer of 75% Na and 25% Ti", "family": "dipole layers between amorphous silica and largely crystalline hafnia", "design": {"dopant": "Ti", "codopant": "Na", "share": 75}, "added_cations_1e14_per_cm2": {"Na": 5.44, "Ti": 1.81}, "method": "Learned potentials made this structure. NEP89 quenched the two films, and PET-MAD relaxed them, and then, with every mass set to 25 u, melted the middle of the stack at 5000 K, held it at 3200 K for 4.5 ps, cooled it to 1400 K in 9 ps and then to 100 K, and relaxed it. r²SCAN at 500 eV (PAW, Γ point, dipole correction) then relaxed it for up to 12 steps, towards 0.12 eV/Å. Atoms tagged 0 stayed where the potentials put them, and those tagged 2 moved as one body. The undoped stacks' and crystalline oxides' values were calculated beforehand in the DFT code, with the same PAW files. A threshold shift is the vacuum step of a blank, which is the same stack with a layer of HfO₂, less this stack's.", "check_against_measurements": "This method missed its check: for six elements, differences between mean shifts were 0.32 V off, where 0.25 was allowed and predicting no change gives 0.44. That supports a large change's direction, and not its size. The other quantities are unchecked. No measured shift was compared for Na. Measured with Ti alone, in other stacks: about +0.25 V for 1 nm of its oxide (Maeng et al., Applied Physics Letters 96, 082905, 2010).", "limits": "There is no silicon channel, gate metal or fixed charge, and the layer was put at the interface by hand. The potentials have no explicit long-range electrostatics. PET-MAD's energies favour large dipoles more than r²SCAN's do, so it probably exaggerates differences between layers. The slab's free faces can set its gap. The melt's height is fixed by an assumed volume for each oxide, which the added thickness mostly repeats.", "note": "This is one small glass. Its step scatters from glass to glass by 0.6 to 1.2 V, depending on the layer, so only the mean of many is a prediction. A state's shares are as the DFT code divides it among the atoms, and another division would give other shares.", "zero_of_the_shifts": "The blank only adds HfO₂ to HfO₂, which should shift nothing, yet its vacuum step lies 0.26 ± 0.05 V from that of the stack with no layer, for an unknown cause. So the zero of these shifts is unsure by about that much, and those from the blank were mostly more negative than the measured ones.", "threshold_shift_of_all_cells_V": {"mean": -1.309, "standard_error": 0.075, "cells": 128, "mean_from_the_stack_with_no_layer": -1.045}, "r2SCAN": {"vacuum_step_hafnia_less_silica_eV": -1.885, "slab_gap_eV": 3.038, "highest_filled_state_shares": {"Si": 0.05, "O": 0.94, "Hf": 0.0, "Na": 0.01, "Ti": 0.0}, "lowest_empty_state_shares": {"Si": 0.02, "O": 0.22, "Hf": 0.0, "Na": 0.0, "Ti": 0.76}, "threshold_shift_V": 0.405, "largest_force_left_eV_per_angstrom": 0.226, "dopants": {"Na": {"effective_coordination_number": 4.14, "oxygen_bond_angstrom": 2.358, "share_of_its_oxygens_on_Si": 0.85, "share_of_its_oxygens_on_Hf": 0.3}, "Ti": {"effective_coordination_number": 3.59, "oxygen_bond_angstrom": 1.805, "share_of_its_oxygens_on_Si": 0.88, "share_of_its_oxygens_on_Hf": 0.12}}, "Si_O_Si_bridges": 38, "oxygens_on_one_Si": 21, "O_O_bonds": 0}, "structure_from_the_learned_potentials": {"cell_angstrom": [10.5, 10.5, 28.0], "elements": "Si O Si O O O O O O Si O O Si O O O Si O O O Si O O O Si O O O O O Si O Si Si Si Si Si Si O O O O O Si Si O O O Si O O Si O Si Si O O Si O Si O O O O Si O O O O O Si O O Hf O O O O O O O O Hf Hf O Hf O O Hf O O O O O O O O O Hf Hf Hf Hf Hf Hf Hf O Hf O O O O O Hf Hf Hf Hf O O O Hf O O O Hf O O O Hf O O O O O Hf Hf O O O O Hf O Hf O O Na O O O Na Na O O O O Ti Na Ti Na Na", "tags": "001010011000010001111111000001010000111000110110110101100110010001101110211221221112112121212112221212111221111211212211222211222212122112121221111111111111111", "positions_angstrom": [[4.132, 8.754, 5.731], [2.688, 8.373, 5.029], [1.935, 8.716, 12.8], [7.721, 10.191, 6.092], [3.366, 8.464, 13.578], [3.812, 10.216, 6.339], [1.936, 1.716, 5.849], [6.611, 2.57, 10.481], [8.405, 0.468, 14.49], [5.612, 3.394, 6.443], [0.353, 2.418, 7.939], [10.269, 0.332, 6.445], [8.254, 7.881, 8.266], [9.499, 3.06, 10.074], [8.756, 3.938, 7.701], [3.432, 5.638, 8.149], [9.342, 2.672, 8.532], [5.727, 5.007, 10.274], [6.138, 2.659, 13.565], [8.491, 3.515, 12.396], [3.802, 9.173, 10.528], [4.037, 3.02, 14.844], [0.278, 2.408, 12.39], [1.576, 6.379, 9.958], [0.407, 1.832, 6.401], [3.043, 1.366, 8.119], [9.001, 9.326, 8.249], [4.945, 4.82, 6.019], [0.233, 7.231, 5.35], [4.968, 8.616, 11.492], [9.237, 6.753, 5.789], [2.611, 5.288, 12.282], [8.638, 3.799, 6.074], [2.546, 6.866, 8.774], [3.883, 5.871, 6.594], [1.753, 7.31, 5.876], [5.003, 8.225, 13.106], [6.829, 1.541, 17.687], [6.05, 9.329, 13.807], [9.83, 2.774, 5.574], [2.514, 5.866, 5.699], [5.71, 3.415, 8.047], [2.404, 9.388, 11.351], [5.66, 2.894, 15.109], [7.04, 8.724, 5.873], [8.662, 8.804, 13.3], [1.067, 7.39, 12.395], [8.46, 1.379, 8.055], [5.568, 3.562, 9.666], [7.348, 0.415, 12.132], [4.424, 7.41, 6.619], [1.398, 5.949, 11.575], [5.634, 8.903, 5.069], [2.634, 3.158, 15.601], [9.919, 3.514, 11.583], [9.16, 6.843, 7.412], [8.917, 5.226, 5.361], [3.379, 1.473, 9.682], [7.915, 7.403, 9.727], [3.354, 1.25, 6.55], [6.888, 8.104, 7.394], [0.011, 5.034, 11.578], [7.098, 3.296, 5.778], [4.581, 2.198, 6.039], [8.854, 0.055, 7.205], [5.373, 1.537, 18.596], [2.085, 1.471, 10.582], [1.863, 7.658, 7.496], [8.178, 6.5, 17.356], [4.254, 0.099, 9.951], [7.543, 9.984, 13.466], [8.114, 7.74, 5.126], [9.147, 1.479, 22.917], [3.943, 10.23, 18.874], [8.014, 4.919, 19.303], [6.338, 1.476, 22.967], [9.148, 4.981, 22.914], [2.868, 8.465, 19.312], [1.408, 3.228, 21.155], [3.903, 8.477, 22.918], [0.011, 8.609, 18.785], [0.04, 4.934, 19.191], [1.486, 8.348, 17.364], [10.442, 10.226, 22.543], [10.487, 1.396, 19.075], [4.089, 3.18, 18.933], [3.898, 1.484, 22.913], [2.795, 4.915, 19.247], [7.775, 1.478, 21.444], [5.357, 6.716, 13.327], [3.939, 6.727, 20.958], [0.261, 3.257, 17.364], [9.154, 8.479, 22.917], [7.957, 1.492, 19.335], [6.179, 4.297, 15.719], [3.895, 4.981, 22.918], [6.337, 4.977, 22.968], [3.933, 3.234, 20.958], [6.841, 5.011, 17.459], [5.192, 6.728, 22.544], [7.063, 8.323, 17.408], [2.527, 4.979, 21.442], [9.351, 3.207, 18.891], [9.497, 6.677, 18.861], [4.249, 6.839, 18.715], [6.658, 3.228, 21.154], [10.445, 6.728, 22.539], [1.985, 4.628, 15.605], [8.017, 8.432, 19.205], [5.276, 4.782, 18.723], [5.27, 8.808, 18.495], [9.184, 3.227, 20.96], [1.467, 4.971, 17.626], [9.798, 9.432, 14.942], [7.775, 4.978, 21.443], [1.297, 1.391, 17.468], [9.187, 10.226, 20.96], [1.088, 4.978, 22.965], [4.15, 2.844, 10.022], [9.243, 10.299, 18.729], [1.088, 1.477, 22.971], [6.344, 8.479, 22.969], [6.661, 10.227, 21.152], [5.187, 3.228, 22.541], [0.926, 9.908, 13.291], [2.874, 6.772, 17.322], [6.663, 6.729, 21.157], [5.195, 10.226, 22.542], [1.411, 10.228, 21.155], [3.938, 10.225, 20.961], [5.708, 6.761, 17.254], [9.188, 6.729, 20.957], [10.125, 0.161, 10.773], [2.53, 8.479, 21.444], [2.524, 1.478, 21.444], [2.774, 1.506, 19.312], [2.966, 3.038, 17.264], [1.414, 6.73, 21.15], [7.724, 2.997, 17.521], [10.438, 3.227, 22.544], [10.328, 0.09, 16.882], [7.78, 8.478, 21.445], [1.094, 8.476, 22.967], [0.362, 6.573, 17.339], [9.181, 8.724, 11.058], [2.591, 10.215, 17.388], [8.438, 8.626, 16.061], [1.616, 1.917, 15.464], [9.909, 2.352, 14.588], [4.659, 4.738, 12.297], [0.965, 8.464, 15.516], [6.029, 1.722, 16.179], [3.576, 8.004, 9.402], [7.437, 0.001, 17.542], [7.176, 2.219, 12.13], [7.474, 5.932, 11.454], [0.859, 0.716, 11.708], [5.68, 6.997, 9.292], [3.173, 6.178, 14.385]]}, "structure_after_r2SCAN": {"cell_angstrom": [10.5, 10.5, 28.0], "elements": "Si O Si O O O O O O Si O O Si O O O Si O O O Si O O O Si O O O O O Si O Si Si Si Si Si Si O O O O O Si Si O O O Si O O Si O Si Si O O Si O Si O O O O Si O O O O O Si O O Hf O O O O O O O O Hf Hf O Hf O O Hf O O O O O O O O O Hf Hf Hf Hf Hf Hf Hf O Hf O O O O O Hf Hf Hf Hf O O O Hf O O O Hf O O O Hf O O O O O Hf Hf O O O O Hf O Hf O O Na O O O Na Na O O O O Ti Na Ti Na Na", "tags": "001010011000010001111111000001010000111000110110110101100110010001101110211221221112112121212112221212111221111211212211222211222212122112121221111111111111111", "positions_angstrom": [[4.132, 8.754, 5.731], [2.688, 8.373, 5.029], [1.65, 8.581, 12.87], [7.721, 10.191, 6.092], [3.067, 8.435, 13.69], [3.812, 10.216, 6.339], [1.936, 1.716, 5.849], [6.704, 2.385, 10.27], [8.152, 0.221, 14.324], [5.612, 3.394, 6.443], [0.353, 2.418, 7.939], [10.269, 0.332, 6.445], [8.254, 7.881, 8.266], [9.472, 3.059, 10.067], [8.756, 3.938, 7.701], [3.432, 5.638, 8.149], [9.342, 2.672, 8.532], [5.842, 4.862, 10.334], [5.788, 2.469, 13.108], [8.46, 3.226, 12.398], [3.654, 9.107, 10.653], [3.413, 2.372, 14.088], [0.368, 2.383, 12.376], [1.495, 6.317, 9.866], [0.407, 1.832, 6.401], [3.043, 1.366, 8.119], [9.001, 9.326, 8.249], [4.945, 4.82, 6.019], [0.233, 7.231, 5.35], [4.746, 8.493, 11.679], [9.237, 6.753, 5.789], [2.576, 5.216, 12.108], [8.638, 3.799, 6.074], [2.546, 6.866, 8.774], [3.883, 5.871, 6.594], [1.753, 7.31, 5.876], [4.669, 8.127, 13.288], [6.241, 1.072, 17.054], [5.735, 9.217, 14.007], [9.83, 2.774, 5.574], [2.514, 5.866, 5.699], [5.71, 3.415, 8.047], [2.235, 9.332, 11.444], [4.99, 2.433, 14.535], [7.04, 8.724, 5.873], [8.158, 8.536, 13.1], [0.926, 7.252, 12.286], [8.46, 1.379, 8.055], [5.591, 3.457, 9.66], [6.953, 0.16, 12.017], [4.424, 7.41, 6.619], [1.317, 5.863, 11.465], [5.634, 8.903, 5.069], [2.046, 2.645, 14.896], [9.901, 3.397, 11.593], [9.16, 6.843, 7.412], [8.917, 5.226, 5.361], [3.346, 1.402, 9.692], [7.873, 7.412, 9.714], [3.354, 1.25, 6.55], [6.888, 8.104, 7.394], [-0.096, 4.951, 11.559], [7.098, 3.296, 5.778], [4.581, 2.198, 6.039], [8.854, 0.055, 7.205], [4.764, 1.081, 17.943], [1.988, 1.376, 10.497], [1.863, 7.658, 7.496], [7.557, 6.002, 16.548], [4.159, 0.006, 10.042], [7.158, 9.804, 13.393], [8.114, 7.74, 5.126], [8.499, 0.975, 22.206], [3.459, 9.79, 18.184], [7.385, 4.459, 18.604], [5.69, 0.973, 22.256], [8.5, 4.477, 22.203], [2.275, 7.988, 18.608], [0.76, 2.724, 20.444], [3.255, 7.974, 22.207], [-0.561, 8.082, 18.272], [-0.609, 4.465, 18.444], [0.937, 7.927, 16.822], [9.794, 9.722, 21.832], [9.823, 0.902, 18.355], [3.506, 2.756, 18.244], [3.25, 0.98, 22.202], [2.14, 4.392, 18.558], [7.128, 0.975, 20.733], [5.032, 6.667, 13.703], [3.291, 6.223, 20.247], [-0.32, 2.763, 16.68], [8.506, 7.976, 22.206], [7.3, 0.998, 18.588], [5.225, 3.855, 15.253], [3.247, 4.478, 22.207], [5.689, 4.473, 22.257], [3.285, 2.731, 20.247], [6.203, 4.562, 16.836], [4.544, 6.224, 21.832], [6.449, 7.866, 16.638], [1.879, 4.475, 20.731], [8.745, 2.707, 18.176], [8.851, 6.222, 18.113], [3.66, 6.377, 18.064], [6.01, 2.724, 20.443], [9.797, 6.224, 21.828], [1.375, 4.109, 14.916], [7.35, 7.897, 18.496], [4.673, 4.357, 18.17], [4.71, 8.325, 17.831], [8.536, 2.723, 20.249], [0.855, 4.522, 16.924], [9.512, 9.064, 14.531], [7.127, 4.475, 20.732], [0.835, 0.952, 16.922], [8.539, 9.723, 20.248], [0.441, 4.475, 22.254], [4.191, 2.724, 10.069], [8.645, 9.688, 17.934], [0.44, 0.973, 22.26], [5.696, 7.976, 22.258], [6.014, 9.723, 20.44], [4.54, 2.725, 21.83], [0.55, 9.777, 13.138], [2.297, 6.27, 16.664], [6.015, 6.226, 20.446], [4.547, 9.723, 21.831], [0.763, 9.725, 20.444], [3.29, 9.721, 20.25], [5.106, 6.288, 16.653], [8.54, 6.226, 20.246], [9.894, 0.356, 10.791], [1.882, 7.976, 20.733], [1.876, 0.975, 20.733], [2.17, 1.054, 18.62], [2.441, 2.598, 16.56], [0.766, 6.226, 20.438], [7.125, 2.546, 16.808], [9.79, 2.723, 21.833], [10.098, -0.556, 16.379], [7.132, 7.975, 20.734], [0.447, 7.973, 22.256], [-0.209, 6.161, 16.665], [8.452, 9.241, 10.804], [2.144, 9.755, 16.733], [8.335, 8.331, 16.022], [1.058, 1.378, 14.907], [9.443, 2.231, 14.396], [4.701, 4.857, 12.307], [0.68, 7.963, 14.861], [5.418, 1.247, 15.545], [3.537, 7.962, 9.486], [6.756, -0.49, 16.839], [7.082, 1.998, 11.942], [7.994, 5.684, 11.078], [0.771, 0.657, 11.663], [5.661, 6.865, 9.321], [2.801, 5.929, 14.305]]}, "run_times": ["melt and quench of 2 cells with the learned potential PET-MAD, 64 runs (159 atoms): 2,550 to 6,234 s each on 4 vCPUs (AMD EPYC, Intel Xeon).", "r²SCAN relaxation, 128 runs (159 atoms): 99 to 938 s each on 16 vCPUs (AMD EPYC, Intel Xeon).", "HSE06 single point, 4 runs (159 atoms): 542 to 815 s each on 16 vCPUs (AMD EPYC, Intel Xeon)."]}